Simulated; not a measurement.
{"formula": "Rb3ZrSe3", "space_group": "C2/m", "property": "band gap", "method": {"name": "HSE06, without phonons or spin–orbit coupling, but for the values that name the coupling", "program": "dft", "known_error": "In our tests on 27 semiconductors to which it gave under 1 eV, HSE06 missed the measured gap by 0.2 eV on average."}, "notes": ["Coordinates of k are in the reciprocal axes of the conventional cell."], "values": {"band_gap_eV": 0.96, "gap_type": "indirect", "valence_top_at": "zone-boundary point k = (0.5, 0.5, 0)", "conduction_bottom_at": "Γ", "least_direct_gap_eV": 1.03, "least_direct_gap_at": "Γ", "band_gap_with_spin_orbit_eV": 0.96}, "structure": {"cell": {"a": 9.155, "b": 13.73, "c": 8.416, "beta": 104.09}, "sites": [["Rb", "4g", 0, 0.1695, 0], ["Rb", "4h", 0, 0.2734, 0.5], ["Rb", "4i", 0.3904, 0, 0.1357], ["Zr", "4i", 0.1563, 0, 0.6394], ["Se", "4i", 0.1175, 0, 0.3193], ["Se", "8j", 0.209, 0.3484, 0.2225]], "relaxed_in": "r²SCAN+rVV10", "starting_structure": "a calculated one from the Alexandria database"}, "ground_state": {"method": "r²SCAN+rVV10", "program": "dft", "energy_above_hull_meV_per_atom": 35, "band_gap_eV": 0.55, "magnetic_order": "none"}, "notes_on_the_results": {"notes": ["Spin–orbit coupling doesn't change the gap in r²SCAN on this structure, and so is taken not to change HSE06's."]}, "run_times": {"this_property": ["HSE06 single point with band energies (14 atoms, 30 k-points, bands at 5 k-points): 36 s on 32 vCPUs (Intel Xeon).", "r²SCAN single point (14 atoms, 3×3×3 k-mesh): 15 s on 4 vCPUs (Intel Xeon).", "r²SCAN single point (14 atoms, 84 k-points): 13 s on 16 vCPUs (Intel Xeon).", "r²SCAN single point with band energies, 2 runs (14 atoms, 45 k-points): 9 s (bands at 27 k-points) and 28 s (bands at 101 k-points) on 16 vCPUs (Intel Xeon).", "r²SCAN+SOC single point with band energies (14 atoms, 30 k-points, with a search for the band edges over many further k-points): 43 s on 16 vCPUs (Intel Xeon).", "Together these used 45 vCPU-minutes.", "Of these, the runs added for a study of the band edges with spin–orbit coupling (methods run: r²SCAN, r²SCAN+SOC) used 26 vCPU-minutes.", "A calculation may also rest on runs that weren't added for it."]}}